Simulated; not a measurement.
{"formula": "Fr4FeSbCl12", "space_group": "P4/mmm", "property": "Bader charges", "method": {"name": "r²SCAN+U+rVV10 (U = 2.5 eV on Fe), with Bader's analysis of the density", "program": "our DFT code", "known_error": "In our tests on over 100 crystals, our DFT code's and VASP's mean charges of an element differed by 0.01 e in the median, and by about 0.3 e at most, in perchlorates, where our DFT code's match a calculation with all the electrons."}, "notes": ["Sites are numbered by element in the order of the structure's list, and are given only where an element's atoms differ by 0.05 e or more.", "A Bader charge is not an oxidation state: in a salt it's usually smaller, and in an alloy it also counts how the atoms share the space.", "Our own script averages the atoms' charges, and gives any maximum of the density on a bond between two like atoms of a non-metal or metalloid to those atoms.", "The values leave out spin–orbit coupling.", "The remaining notes are on the crystal's structure and ground state.", "Nearly all the compounds of Fr from which the hull is built are copies of like elements' compounds, so a missing competing phase is likelier than usual.", "In our tests on five chlorides and bromides, the gap in r²SCAN with a U was up to 1.5 eV too narrow.", "r²SCAN+U+rVV10 can choose the wrong magnetic order, or give one to a crystal that really has none."], "structure": {"cell": {"a": 7.353, "c": 10.319}, "sites": [["Fr", "4i", 0, 0.5, 0.2294], ["Fe", "1a", 0, 0, 0], ["Sb", "1d", 0.5, 0.5, 0.5], ["Cl", "2g", 0, 0, 0.2352], ["Cl", "2h", 0.5, 0.5, 0.2679], ["Cl", "4j", 0.2321, 0.2321, 0], ["Cl", "4k", 0.2693, 0.2693, 0.5]], "relaxed_in": "r²SCAN+U+rVV10 (U = 2.5 eV on Fe)", "starting_structure": "a guess, made by putting other elements into another crystal's structure, with its cell estimated from like compounds, by learned potentials and a fit to DFT's volumes"}, "values": {"mean_charges_e": {"Fr": 0.88, "Fe": 1.69, "Sb": 2.34, "Cl": -0.63}, "charges_of_unlike_sites_e": {"Cl1": -0.72, "Cl2": -0.54, "Cl3": -0.71, "Cl4": -0.55}, "mean_basin_volumes_Å3": {"Fr": 39.5, "Fe": 9.3, "Sb": 12.2, "Cl": 31.2}}, "ground_state": {"method": "r²SCAN+U+rVV10", "program": "our DFT code", "energy_above_hull_meV_per_atom": 0, "magnetic_order": "antiferromagnetic"}, "run_times": {"this_property": ["Our DFT code, r²SCAN+U+rVV10 single point with Bader charges (36 atoms, 36 k-points, spin-polarised): 86 s on 16 vCPUs (Intel Xeon)."]}}